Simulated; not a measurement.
{"formula": "RbNaCd2Br6", "space_group": "R3", "property": "band gap", "method": {"name": "HSE06, without phonons or spin–orbit coupling, but for the values that name the coupling", "program": "dft", "known_error": "In our tests on 31 oxides and halides of Zn, Cd, Ga, In, Ge, Sn or Sb, HSE06's gap was nearly always narrower than the measured one, by 0.55 eV on average."}, "notes": ["HSE06's band edges were sought on its k-mesh, at points where the ground state's bands lie at or near their edges, and where its own levels pointed to a narrower gap. So a place that symmetry doesn't fix is usually taken from those bands, and is only rough.", "Coordinates of k are in the reciprocal axes of the conventional cell."], "values": {"band_gap_eV": 2.82, "gap_type": "indirect", "valence_top_at": "near k = (0, 0.03, 0.3)", "conduction_bottom_at": "Γ", "least_direct_gap_eV": 2.87, "least_direct_gap_at": "near k = (0, 0, 0.1)", "band_gap_with_spin_orbit_eV": 2.76}, "structure": {"cell": {"a": 7.516, "c": 18.763}, "sites": [["Rb", "3a", 0, 0, 0], ["Na", "3a", 0, 0, 0.4616], ["Cd", "3a", 0, 0, 0.2543], ["Cd", "3a", 0, 0, 0.7634], ["Br", "9b", 0.0034, 0.3857, 0.5132], ["Br", "9b", 0.0085, 0.5717, 0.0154]], "relaxed_in": "r²SCAN+rVV10", "starting_structure": "a calculated one from the Alexandria database"}, "ground_state": {"method": "r²SCAN+rVV10", "program": "dft", "energy_above_hull_meV_per_atom": 61, "band_gap_eV": 2.3, "magnetic_order": "none"}, "notes_on_the_results": {"notes": ["At their nearest, the two edges' k-points lie 0.11 Å⁻¹ apart.", "The gap with spin–orbit coupling is HSE06's, less the 0.06 eV that the coupling takes from the gap in r²SCAN on this structure."]}, "run_times": {"this_property": ["HSE06 single point with band energies (10 atoms, 3×3×3 k-mesh, bands at 5 k-points): 54 s on 16 vCPUs (Intel Xeon).", "r²SCAN single point, 2 runs (10 atoms): 9 s (3×3×3 k-mesh) and 28 s (5×5×5 k-mesh) on 4 vCPUs (Intel Xeon).", "r²SCAN single point with band energies, 5 runs (10 atoms, 3×3×3 k-mesh): from 12 s (bands at 7 k-points) to 23 s (bands at 41 k-points) on 4 vCPUs (Intel Xeon), summing to 97 s.", "r²SCAN+SOC single point with band energies (10 atoms, 3×3×3 k-mesh, with a search for the band edges over many further k-points): 27 s on 16 vCPUs (Intel Xeon).", "Together these used 31 vCPU-minutes.", "Of these, the runs added for a study of the band edges with spin–orbit coupling (methods run: r²SCAN, r²SCAN+SOC) used 16 vCPU-minutes.", "A calculation may also rest on runs that weren't added for it."]}}